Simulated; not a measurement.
{"material": "amorphous SiO₂/largely crystalline HfO₂ with an oxide layer of V, at 10.9×10¹⁴ cations/cm²", "family": "thinner and thicker dipole layers between amorphous silica and largely crystalline hafnia", "design": {"dopant": "V", "codopant": null, "share": 50, "cations": 12}, "added_cations_1e14_per_cm2": {"V": 10.88}, "method": "Learned potentials made this structure. NEP89 quenched the two films, and PET-MAD relaxed them, and then, with every mass set to 25 u, melted the middle of the stack at 5000 K, held it at 3200 K for 4.5 ps, cooled it to 1400 K in 9 ps and then to 100 K, and relaxed it. r²SCAN at 500 eV (PAW, Γ point, dipole correction) then relaxed it for up to 12 steps, towards 0.12 eV/Å. Atoms tagged 0 stayed where the potentials put them, and those tagged 2 moved as one body. The undoped stacks' and crystalline oxides' values were calculated beforehand in the DFT code, with the same PAW files. A threshold shift is the vacuum step of a blank, which is the same stack with a layer of HfO₂, less this stack's. Each film's order is measured by the strongest Bragg peak of its outermost 12 cations, which is 1 in a perfect crystal. With only that many atoms, even a glass has a sizeable peak by chance. They are mostly atoms that are held during the melt, so either film can be less ordered nearer the layer. A cell counts only if a chain of bonds to oxygen joins the silica to the hafnia. By our own rule, a bond is within 1.25 times the sum of two covalent radii, or 3.1 Å for Ag, Cd, Hg, Tl, Pb, Bi and Po. This test wasn't applied to the blank's cells, or to those of the check against measurements. The blank's layer has as many cations as this one. What HSE06 adds to the blank is taken from a blank with eight.", "check_against_measurements": "At this dose the method failed its check. With La, Al and Y, mean shifts from the blank were 0.37 V off, where predicting no shift gives 0.29, though the three came out in the measured order. From the stack with no layer, which wasn't the check's zero, they were 0.20 V off. The measured values were interpolated or scaled from other doses, and the other elements and quantities are unchecked at this one. No measured shift was compared for V.", "limits": "There is no silicon channel, gate metal or fixed charge, and the layer was put at the interface by hand. The potentials have no explicit long-range electrostatics. PET-MAD's energies favour large dipoles more than r²SCAN's do, so it probably exaggerates differences between layers. The slab's free faces can set its gap. The melt's height is fixed by an assumed volume for each oxide, which the added thickness mostly repeats.", "zero_of_the_shifts": "The blank only adds HfO₂ to HfO₂, which should shift nothing, yet its vacuum step lies 0.41 ± 0.05 V from that of the stack with no layer, for an unknown cause. So the zero of these shifts is unsure by about that much, and those from the blank were mostly more negative than the measured ones.", "threshold_shift_of_all_cells_V": {"mean": -0.652, "standard_error": 0.079, "cells": 111, "mean_from_the_stack_with_no_layer": -0.259}, "r2SCAN": {"vacuum_step_hafnia_less_silica_eV": -1.131, "slab_gap_eV": 1.737, "highest_filled_state_shares": {"O": 0.95, "Si": 0.0, "Hf": 0.05, "V": 0.0}, "lowest_empty_state_shares": {"O": 0.23, "Si": 0.01, "Hf": 0.0, "V": 0.76}, "threshold_shift_V": -0.724, "largest_force_left_eV_per_angstrom": 0.083, "dopants": {"V": {"effective_coordination_number": 3.95, "oxygen_bond_angstrom": 1.72, "share_of_its_oxygens_on_Si": 0.19, "share_of_its_oxygens_on_Hf": 0.58}}, "strongest_Bragg_peak_of_the_outermost": {"Hf": 1.0, "Si": 0.45}, "fewest_bonds_to_cut_to_part_the_films": 6, "Si_O_Si_bridges": 43, "oxygens_on_one_Si": 10, "O_O_bonds": 0}, "structure_from_the_learned_potentials": {"cell_angstrom": [10.5, 10.5, 32.0], "elements": "O O Si O O Si O Si Si O O O Si O O O O O O O O O O Si O O O O O Si Si O Si Si O O O O Si O O O O Si Si O Si Si Si O O Si Si O Si O O O Si O O O Si O Si O O Si O O O Si O O Hf O O O Hf O Hf O O O O O O Hf O O Hf O O O O O Hf O Hf O Hf O Hf O Hf Hf O Hf Hf Hf O Hf O O Hf O O Hf O Hf O Hf O O O O O O O O Hf Hf O Hf O O O O Hf O Hf O O O O O O V V O O O O O O O O O O O O O V O V V O V O O O O O V V O O V O V O O V O V O", "tags": "101110010000011110111100011001100101111000100010100000101101001000011010121221211211122112111121122211222212222121212122112212211112111222211212111111111111111111111111111111111111111111", "positions_angstrom": [[5.325, 5.035, 12.55], [4.267, 9.809, 8.869], [10.481, 0.727, 12.889], [8.296, 2.639, 14.181], [9.57, 1.118, 11.578], [1.011, 0.326, 6.822], [6.202, 9.382, 6.949], [6.86, 10.03, 11.934], [4.406, 6.244, 7.291], [1.91, 1.123, 5.72], [3.037, 5.492, 7.681], [6.726, 3.792, 5.261], [10.164, 8.204, 6.709], [1.265, 6.632, 9.884], [5.392, 9.407, 12.188], [0.816, 9.869, 12.639], [7.78, 3.077, 11.554], [7.624, 4.59, 7.679], [2.354, 9.376, 10.609], [5.189, 1.96, 11.649], [6.03, 4.177, 10.113], [2.964, 1.326, 10.034], [8.337, 10.475, 7.939], [10.288, 6.881, 9.251], [7.386, 8.302, 8.988], [1.996, 4.118, 9.469], [7.819, 8.766, 11.602], [5.408, 3.419, 7.543], [9.9, 5.67, 8.245], [2.349, 9.614, 12.22], [5.123, 5.726, 14.011], [10.489, 1.35, 7.527], [3.357, 1.663, 6.247], [2.218, 5.436, 10.437], [8.288, 2.269, 6.608], [7.142, 0.566, 10.702], [3.811, 5.782, 10.572], [1.624, 5.157, 11.918], [7.663, 7.645, 10.45], [9.252, 4.658, 5.757], [2.946, 2.609, 7.528], [0.332, 9.541, 6.096], [6.443, 6.663, 10.852], [2.288, 4.052, 7.857], [7.985, 3.82, 6.289], [8.599, 2.178, 9.243], [8.278, 1.717, 10.772], [4.647, 9.438, 7.328], [2.828, 10.335, 9.389], [0.233, 6.815, 6.074], [1.908, 10.267, 8.046], [6.268, 4.406, 8.532], [8.918, 1.454, 7.846], [4.84, 5.424, 5.925], [4.7, 8.753, 13.526], [10.433, 8.205, 8.323], [1.86, 5.591, 17.003], [3.051, 3.251, 12.494], [7.622, 9.087, 7.603], [9.12, 6.923, 10.363], [4.16, 0.255, 6.475], [5.475, 5.844, 8.499], [8.099, 1.004, 14.436], [4.175, 7.852, 7.081], [10.364, 5.351, 6.713], [8.543, 8.26, 6.55], [1.026, 4.237, 6.856], [5.369, 5.445, 10.979], [5.368, 7.314, 13.848], [4.233, 2.712, 5.331], [7.219, 0.34, 13.27], [5.255, 3.833, 5.946], [0.786, 2.643, 20.929], [6.825, 0.69, 26.678], [7.097, 2.184, 22.651], [6.828, 4.189, 26.688], [1.574, 0.688, 26.679], [10.315, 7.214, 19.063], [2.869, 9.43, 26.31], [8.867, 3.993, 19.424], [6.851, 6.199, 22.606], [9.595, 2.438, 24.919], [5.538, 0.794, 23.084], [8.337, 9.218, 19.896], [2.929, 7.868, 22.903], [9.266, 7.69, 26.731], [6.873, 5.936, 24.727], [4.628, 4.056, 21.15], [2.149, 1.524, 18.56], [6.87, 9.44, 24.721], [1.511, 6.008, 22.578], [0.251, 0.361, 23.114], [2.88, 0.76, 22.86], [5.427, 7.512, 23.115], [6.874, 2.446, 24.725], [2.425, 7.838, 18.547], [5.539, 0.088, 16.452], [1.622, 5.934, 24.727], [2.872, 2.434, 26.313], [6.826, 7.691, 26.68], [9.099, 9.418, 22.704], [8.123, 0.542, 22.296], [8.121, 9.436, 26.305], [4.342, 9.432, 24.919], [0.208, 0.688, 25.205], [8.122, 2.436, 26.309], [0.092, 9.17, 21.165], [8.122, 5.937, 26.312], [2.87, 5.932, 26.314], [0.207, 7.687, 25.206], [4.015, 7.684, 26.737], [4.467, 0.677, 21.394], [4.02, 4.182, 26.739], [5.392, 3.904, 19.172], [5.456, 7.684, 25.209], [0.389, 7.729, 23.12], [4.344, 5.934, 24.926], [2.525, 9.785, 18.587], [1.574, 7.684, 26.682], [0.211, 4.187, 25.209], [5.248, 6.069, 21.144], [1.753, 9.617, 22.512], [9.266, 0.684, 26.73], [9.593, 9.438, 24.914], [3.051, 4.394, 22.502], [4.014, 0.679, 26.732], [1.624, 2.444, 24.726], [2.645, 6.641, 20.891], [0.594, 4.21, 23.154], [5.791, 2.4, 21.18], [1.634, 6.191, 19.146], [5.461, 4.186, 25.213], [7.349, 0.887, 15.812], [1.955, 2.676, 22.638], [0.358, 5.452, 20.888], [4.347, 2.436, 24.926], [1.62, 9.435, 24.723], [9.27, 4.185, 26.733], [5.456, 0.684, 25.207], [8.117, 5.851, 21.038], [9.064, 3.063, 17.64], [1.577, 4.186, 26.687], [7.915, 6.686, 16.144], [9.594, 5.937, 24.923], [4.261, 10.002, 17.829], [5.907, 4.246, 22.939], [1.391, 4.39, 14.491], [8.531, 3.817, 12.951], [4.219, 7.502, 21.757], [2.626, 10.121, 20.591], [9.593, 0.422, 14.211], [3.135, 8.493, 13.079], [8.064, 7.789, 22.747], [2.478, 2.882, 16.098], [0.583, 3.575, 18.455], [3.324, 2.366, 20.949], [8.208, 5.306, 13.736], [0.947, 1.993, 13.201], [9.324, 4.436, 16.196], [2.756, 4.394, 19.571], [4.206, 4.581, 16.928], [1.995, 0.112, 16.447], [1.53, 1.623, 16.835], [8.13, 1.445, 18.619], [10.006, 8.8, 19.562], [7.355, 10.484, 19.069], [6.083, 4.986, 15.069], [7.849, 5.216, 15.6], [0.308, 9.819, 18.544], [7.174, 3.917, 17.108], [6.893, 9.678, 17.675], [5.968, 0.251, 19.935], [3.607, 5.546, 14.64], [3.626, 1.83, 11.628], [1.408, 3.749, 12.982], [5.136, 2.014, 17.095], [3.191, 0.466, 12.61], [2.743, 4.698, 15.931], [10.344, 1.767, 16.702], [1.726, 2.987, 19.545], [4.901, 9.689, 14.829], [8.612, 3.512, 22.104], [9.222, 4.606, 20.933], [10.095, 3.908, 12.444], [5.502, 3.598, 17.547], [4.677, 8.915, 21.102]]}, "structure_after_r2SCAN": {"cell_angstrom": [10.5, 10.5, 32.0], "elements": "O O Si O O Si O Si Si O O O Si O O O O O O O O O O Si O O O O O Si Si O Si Si O O O O Si O O O O Si Si O Si Si Si O O Si Si O Si O O O Si O O O Si O Si O O Si O O O Si O O Hf O O O Hf O Hf O O O O O O Hf O O Hf O O O O O Hf O Hf O Hf O Hf O Hf Hf O Hf Hf Hf O Hf O O Hf O O Hf O Hf O Hf O O O O O O O O Hf Hf O Hf O O O O Hf O Hf O O O O O O V V O O O O O O O O O O O O O V O V V O V O O O O O V V O O V O V O O V O V O", "tags": "101110010000011110111100011001100101111000100010100000101101001000011010121221211211122112111121122211222212222121212122112212211112111222211212111111111111111111111111111111111111111111", "positions_angstrom": [[5.287, 4.932, 12.519], [4.267, 9.809, 8.869], [10.391, 0.592, 12.821], [8.321, 2.513, 14.125], [9.481, 0.992, 11.514], [1.011, 0.326, 6.822], [6.202, 9.382, 6.949], [6.765, 9.974, 11.872], [4.406, 6.244, 7.291], [1.91, 1.123, 5.72], [3.037, 5.492, 7.681], [6.726, 3.792, 5.261], [10.164, 8.204, 6.709], [1.248, 6.606, 9.916], [5.324, 9.275, 12.109], [0.73, 9.739, 12.543], [7.69, 2.963, 11.558], [7.624, 4.59, 7.679], [2.321, 9.302, 10.547], [5.144, 1.832, 11.749], [6.005, 4.144, 10.1], [2.944, 1.28, 10.072], [8.337, 10.475, 7.939], [10.288, 6.881, 9.251], [7.386, 8.302, 8.988], [1.988, 4.101, 9.465], [7.779, 8.741, 11.593], [5.408, 3.419, 7.543], [9.9, 5.67, 8.245], [2.272, 9.497, 12.159], [5.047, 5.579, 13.994], [10.489, 1.35, 7.527], [3.357, 1.663, 6.247], [2.202, 5.403, 10.45], [8.288, 2.269, 6.608], [7.048, 0.504, 10.626], [3.794, 5.765, 10.572], [1.637, 5.06, 11.928], [7.649, 7.617, 10.44], [9.252, 4.658, 5.757], [2.946, 2.609, 7.528], [0.332, 9.541, 6.096], [6.443, 6.614, 10.85], [2.288, 4.052, 7.857], [7.985, 3.82, 6.289], [8.599, 2.178, 9.243], [8.205, 1.636, 10.73], [4.647, 9.438, 7.328], [2.82, 10.31, 9.384], [0.233, 6.815, 6.074], [1.908, 10.267, 8.046], [6.268, 4.406, 8.532], [8.918, 1.454, 7.846], [4.84, 5.424, 5.925], [4.613, 8.607, 13.436], [10.433, 8.205, 8.323], [1.796, 5.294, 17.006], [2.988, 3.122, 12.569], [7.622, 9.087, 7.603], [9.114, 6.918, 10.357], [4.16, 0.255, 6.475], [5.475, 5.844, 8.499], [8.024, 0.89, 14.369], [4.175, 7.852, 7.081], [10.364, 5.351, 6.713], [8.543, 8.26, 6.55], [1.026, 4.237, 6.856], [5.351, 5.407, 10.97], [5.26, 7.175, 13.819], [4.233, 2.712, 5.331], [7.095, 0.31, 13.199], [5.255, 3.833, 5.946], [0.799, 2.285, 20.898], [6.93, 0.324, 26.658], [7.146, 1.841, 22.623], [6.933, 3.824, 26.668], [1.679, 0.322, 26.659], [10.354, 6.901, 19.074], [2.974, 9.065, 26.29], [8.862, 3.63, 19.37], [6.924, 5.824, 22.577], [9.7, 2.072, 24.899], [5.605, 0.448, 23.051], [8.311, 8.876, 19.677], [3.024, 7.522, 22.902], [9.372, 7.324, 26.711], [6.978, 5.571, 24.707], [4.668, 3.695, 21.144], [2.158, 1.19, 18.497], [6.975, 9.074, 24.701], [1.566, 5.62, 22.558], [0.323, -0.0, 23.098], [2.933, 0.376, 22.816], [5.525, 7.146, 23.097], [6.979, 2.08, 24.705], [2.488, 7.511, 18.503], [5.464, -0.102, 16.354], [1.727, 5.568, 24.707], [2.977, 2.068, 26.292], [6.931, 7.325, 26.66], [9.121, 9.074, 22.759], [8.177, 0.197, 22.275], [8.226, 9.071, 26.285], [4.447, 9.067, 24.899], [0.313, 0.322, 25.185], [8.227, 2.07, 26.289], [0.038, 8.863, 21.144], [8.227, 5.571, 26.292], [2.976, 5.566, 26.294], [0.312, 7.321, 25.186], [4.12, 7.318, 26.717], [4.52, 0.33, 21.37], [4.125, 3.816, 26.719], [5.346, 3.615, 19.158], [5.561, 7.318, 25.189], [0.488, 7.383, 23.085], [4.449, 5.568, 24.906], [2.514, 9.463, 18.558], [1.679, 7.318, 26.662], [0.316, 3.821, 25.189], [5.282, 5.709, 21.136], [1.79, 9.239, 22.472], [9.371, 0.318, 26.71], [9.698, 9.072, 24.893], [3.086, 4.028, 22.467], [4.119, 0.313, 26.712], [1.729, 2.078, 24.705], [2.672, 6.305, 20.886], [0.654, 3.836, 23.13], [5.847, 2.039, 21.139], [1.669, 5.901, 19.146], [5.566, 3.82, 25.193], [7.267, 0.807, 15.747], [1.989, 2.29, 22.593], [0.37, 5.096, 20.872], [4.452, 2.071, 24.905], [1.725, 9.069, 24.703], [9.375, 3.819, 26.712], [5.561, 0.318, 25.187], [8.124, 5.53, 20.939], [8.99, 2.754, 17.567], [1.682, 3.821, 26.667], [7.863, 6.461, 16.181], [9.699, 5.571, 24.903], [4.182, 9.746, 17.676], [5.959, 3.873, 22.924], [1.267, 4.241, 14.477], [8.503, 3.711, 12.908], [4.29, 7.159, 21.76], [2.66, 9.745, 20.546], [9.479, 0.232, 14.114], [3.053, 8.344, 12.977], [8.147, 7.406, 22.72], [2.402, 2.658, 16.023], [0.558, 3.161, 18.379], [3.354, 2.012, 20.918], [8.17, 5.171, 13.717], [0.842, 1.866, 13.139], [9.245, 4.196, 16.181], [2.712, 4.054, 19.541], [4.166, 4.328, 16.864], [1.916, -0.091, 16.306], [1.465, 1.38, 16.796], [8.064, 1.119, 18.51], [10.001, 8.492, 19.527], [7.299, 10.141, 18.91], [6.027, 4.836, 15.031], [7.788, 5.011, 15.595], [0.349, 9.496, 18.515], [7.094, 3.654, 17.047], [6.818, 9.409, 17.478], [5.921, -0.092, 19.798], [3.537, 5.351, 14.621], [3.577, 1.734, 11.686], [1.314, 3.635, 12.955], [5.029, 1.783, 17.072], [3.098, 0.338, 12.602], [2.67, 4.45, 15.888], [10.269, 1.483, 16.607], [1.709, 2.643, 19.496], [4.809, 9.573, 14.71], [8.628, 3.238, 22.082], [9.232, 4.285, 20.867], [10.05, 3.834, 12.324], [5.432, 3.354, 17.519], [4.753, 8.577, 21.112]]}, "notes_on_the_results": {"note": "This is one small cell. Its step scatters from cell to cell by 0.6 to 1.2 V, depending on the layer, so only the mean of many is a prediction. A state's shares are as the DFT code divides it among the atoms, and another division would give other shares. In 27 of the 111 cells in the mean, cutting 3 bonds or fewer would part the two films. The other 84 have a mean shift of −0.61 ± 0.08 V."}, "run_times": ["melt and quench of 2 cells with the learned potential PET-MAD, 64 runs (186 atoms): 2,496 to 8,073 s each on 4 vCPUs (AMD EPYC, Intel Xeon).", "r²SCAN relaxation, 127 runs (186 atoms): 136 to 1,476 s each on 16 vCPUs (AMD EPYC, Intel Xeon).", "HSE06 single point, 4 runs (186 atoms): 783 to 1,793 s each on 16 vCPUs (AMD EPYC, Intel Xeon)."]}